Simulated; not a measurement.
{"formula": "Bi2AsTe", "space_group": "R-3m", "property": "electron–phonon coupling and superconductivity", "method": {"name": "An attempt at harmonic phonons and their coupling to the electrons by linear response in r²SCAN, without spin–orbit coupling", "program": "dft", "known_error": "In our tests, several metals that have been made had an imaginary phonon in PBEsol, and of the 48 that didn't, three had one in r²SCAN."}, "notes": ["The second relaxation and the linear response have no dispersion forces."], "values": {"electron_phonon_coupling_lambda": null, "superconducting_temperature_K": null}, "structure": {"cell": {"a": 4.495, "c": 20.328}, "sites": [["Bi", "6c", 0, 0, 0.2602], ["As", "3a", 0, 0, 0], ["Te", "3b", 0, 0, 0.5]], "relaxed_in": "r²SCAN+rVV10", "starting_structure": "a calculated one from the Alexandria database"}, "ground_state": {"method": "r²SCAN+rVV10", "program": "dft", "energy_above_hull_meV_per_atom": 95, "magnetic_order": "none"}, "notes_on_the_results": {"notes": ["No value is given. In r²SCAN it has an imaginary harmonic phonon, of 3.9i meV at q = (0, 0.2, 1) in the reciprocal axes of the cell that is given. The crystal may distort, or be held by its atoms' own motion, or the functional may be wrong. A mode this small can also come from too few k-points. In that phonon, As has 50% of the atoms' mean square displacement and Te 47%. That displacement is 63% in the plane of a and b and 37% along c. Of the mean square motion between As and its nearest neighbours (Bi), 36% is along the bonds and the rest across them. There were 2 runs, in which the phonons' mesh, the k-points and the Fermi surface's mesh stood for supercells of the following widths. At 12, 37 and 100 Å, a calculated phonon was imaginary, at 1.6i meV. At 15, 29 and 118 Å, a calculated phonon was imaginary, at 3.9i meV. For the linear response, the crystal was first relaxed again in r²SCAN, where its volume is 1.7% larger. Spin–orbit coupling is left out, which may matter with Bi.", "The remaining notes are on the crystal's structure and ground state.", "Spin–orbit coupling takes the ground state's density of states at the Fermi level from 0.54 to 0.41 per eV per atom."]}, "run_times": {"this_property": ["r²SCAN single point (4 atoms, 108 k-points): 6 s on 4 vCPUs (Intel Xeon 6975P-C).", "r²SCAN relaxation, 2 runs (4 atoms): 7 s (338 k-points, 4 steps) and 18 s (2,048 k-points, 3 steps) on 4 vCPUs (AMD EPYC 9R45).", "r²SCAN DFPT electron–phonon coupling with its ground state, Boltzmann resistivity and Eliashberg equations, completed despite an imaginary phonon (4 atoms, 432 k-points, 16-point q-mesh, 8,192-point fine k- and q-mesh): 3.9 min on 60 vCPUs (Intel Xeon).", "r²SCAN DFPT electron–phonon coupling with its ground state, Boltzmann resistivity and Eliashberg equations, stopped early after an imaginary phonon (4 atoms, 200 k-points, 25-point q-mesh): 55 s on 16 vCPUs (AMD EPYC).", "Together these used 4.1 vCPU-hours."]}}